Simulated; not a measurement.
{"formula": "AgTiMoO6", "space_group": "P1", "property": "altermagnetism and spin splitting", "method": {"name": "r²SCAN", "program": "our DFT code", "known_error": "Its classing of a given order agreed with a second analysis for all 137 antiferromagnets in our tests, so it is as sure as the calculated order and structure."}, "notes": ["The remaining notes are on the crystal's structure and ground state.", "r²SCAN can choose the wrong magnetic order, or give one to a crystal that really has none."], "caution": "The crystal's structure or ground state is in some doubt; see the notes after the results.", "values": {"is_altermagnet": false, "largest_spin_moment_within_a_sphere_μB": 0.4}, "structure": {"cell": {"a": 4.776, "b": 5.063, "c": 5.097, "alpha": 117.47, "beta": 93.74, "gamma": 93.27}, "sites": [["Ag", "1a", 0, 0, 0], ["Ti", "1a", 0.5609, 0.6694, 0.3376], ["Mo", "1a", 0.4619, 0.331, 0.6593], ["O", "1a", 0.2795, 0.5983, 0.6009], ["O", "1a", 0.283, 0.9848, 0.3486], ["O", "1a", 0.2957, 0.3365, 0.9819], ["O", "1a", 0.7276, 0.6511, 0.0103], ["O", "1a", 0.7292, 0.0171, 0.6588], ["O", "1a", 0.7302, 0.3943, 0.4165]], "relaxed_in": "r²SCAN", "starting_structure": "a calculated one from the Alexandria database"}, "ground_state": {"method": "r²SCAN", "program": "our DFT code", "energy_above_hull_meV_per_atom": 82, "magnetic_order": "antiferromagnetic"}, "repeats": [{"of": "an analysis of altermagnetism", "report": ["VASP calculated it again in r²SCAN, from its magnetic order and with no atom moved. The largest moment in an atom's sphere is 0.41 μB, where it was 0.40.", "Spin symmetry: it isn't an altermagnet, since a translation takes one spin's atoms to the other's, which makes the two spins' bands the same at every k-point. None of the orders that the ground state searched is one.", "VASP made no search of its own for magnetic orders."], "run_times": {"this_calculation": ["VASP, r²SCAN single point (18 atoms, 24 k-points, spin-polarised, light settings): 7.6 min on 4 vCPUs (AMD EPYC).", "VASP, r²SCAN single point (18 atoms, 96 k-points, spin-polarised): 10 min on 16 vCPUs (AMD EPYC).", "Together these used 3.2 vCPU-hours."]}}], "notes_on_the_results": {"notes": ["In the calculated order, spins are parallel out to 4.78 Å, and opposed in all of the Ag–Ag pairs at 5.06 Å and in all at 5.10 Å. The real crystal's pattern can be another.", "It isn't an altermagnet, since a translation takes one spin's atoms to the other's, which makes the two spins' bands the same at every k-point. None of the orders that were searched is one.", "The remaining notes are on the crystal's structure and ground state.", "Without a U, the gap in r²SCAN of a compound with moments on an open d shell can be several times too narrow."]}}